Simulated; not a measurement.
{"formula": "Sr3Pd2Au2Si4", "space_group": "Immm", "property": "orbital make-up of the electronic states", "method": {"name": "r²SCAN, with Löwdin's projections of the states", "program": "our DFT code", "known_error": "In our tests on 61 crystals, our DFT code and VASP agreed within 0.05 eV on a centre and 1 point on a share nine times in ten, but another choice of orbitals often changes a share by 10 to 60% of itself, and typically moves a centre by 0.1 eV, or by 0.3 for an early metal's d and 0.7 for a metal's p."}, "notes": ["Our DFT code projects the states on free atoms' orbitals, made orthogonal by Löwdin's method, and our own script averages over energy, so counts and shares are approximate.", "A shell's centre is the mean energy of the middle 80% of its filled states, over all its element's atoms, and its marks are the means around their 10% and 90% points. Its count includes its share of the bonds, so a formally empty shell has one too.", "Energies are from the Fermi level, and states are counted down to −12 eV, or −17 for Si 3p. A shell may have gaps between its marks, so its centre is a mean and needn't be a level. Weight in a distant band can pull a mark far out, and the centre too.", "Densities of states are of both spins, and are converged to about 5%, except beside narrow peaks and in dips. Those at the Fermi level are averaged over about 0.1 eV, so beside a steep edge they take in its tail.", "The rest of the states lies in shells that aren't named, such as most elements' outer s, or in no orbital, as between the atoms. Most metals' empty p shells aren't projected on, so their neighbours' counts and shares take in part of that weight.", "The empty d shell of Sr is projected on for the shares, and not for the counts.", "The d shell of Sr is wide enough to take in part of the neighbours' states, so its weight at the Fermi level can be too high.", "These states are calculated without spin–orbit coupling, which would split Au 5d."], "structure": {"cell": {"a": 4.364, "b": 4.461, "c": 24.333}, "sites": [["Sr", "2a", 0, 0, 0], ["Sr", "4j", 0.5, 0, 0.1479], ["Pd", "4i", 0, 0, 0.2487], ["Au", "4j", 0.5, 0, 0.3999], ["Si", "4i", 0, 0, 0.4515], ["Si", "4j", 0.5, 0, 0.2962]], "relaxed_in": "r²SCAN", "starting_structure": "a calculated one from the Open Quantum Materials Database"}, "values": {"filled_shells": {"Pd 4d": {"electrons_per_atom": 9.3, "centre_eV": -3.85, "lower_mark_eV": -5.4, "upper_mark_eV": -2.2}, "Au 5d": {"electrons_per_atom": 9.7, "centre_eV": -5.27, "lower_mark_eV": -6.2, "upper_mark_eV": -4.1}, "Si 3p": {"electrons_per_atom": 3.3, "centre_eV": -2.94, "lower_mark_eV": -6.0, "upper_mark_eV": -0.5}}, "states_at_the_fermi_level_per_eV_per_atom": 0.48, "mean_states_per_eV_per_atom_in_ranges_from_the_fermi_level": {"−1.5 to 0 eV": 0.46, "−0.3 to 0 eV": 0.43, "0 to 0.3 eV": 0.48, "0 to 1.5 eV": 0.4}, "shares_at_the_fermi_level_percent": {"Si 3p": 42, "Sr 4d": 30, "Pd 4d": 12, "Au 5d": 3, "the rest": 14}, "states_at_the_fermi_level_per_eV_per_atom_of_its_element": {"Sr 4d": 0.52, "Pd 4d": 0.31, "Au 5d": 0.09, "Si 3p": 0.55}}, "ground_state": {"method": "r²SCAN", "program": "our DFT code", "energy_above_hull_meV_per_atom": 0, "magnetic_order": "none"}, "notes_on_the_results": {"notes": ["Within 1.5 eV of the Fermi level the density of states, per eV and atom and averaged over about 0.1 eV, is highest (0.62) at −1.05 eV. Within 1.5 eV of the Fermi level it is lowest (0.29) at the upper end of that range."]}, "run_times": {"this_property": ["Our DFT code, r²SCAN single point with density of states, 2 runs (11 atoms, 8×8×8 k-mesh, 15×15×15 k-mesh for the density of states): 58 to 61 s each on 16 vCPUs (AMD EPYC).", "Of these, the runs added for the analysis of the shells (methods run: r²SCAN) used 16 vCPU-minutes.", "Of these, the runs added for the analysis of the Fermi level (methods run: r²SCAN) used 15 vCPU-minutes.", "A calculation may also rest on runs that weren't added for it."]}}